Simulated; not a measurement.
{"formula": "La2Ni5Si4", "space_group": "Fmmm", "property": "band gap", "method": {"name": "HSE06, without phonons or spin–orbit coupling", "program": "dft", "known_error": "In our tests HSE06 closed several narrow gaps, of up to 0.3 eV, and an optical one of 0.75 eV. A zero can also be false where the real crystal has a lower symmetry."}, "structure": {"cell": {"a": 5.533, "b": 9.836, "c": 12.83}, "sites": [["La", "8i", 0, 0, 0.3608], ["Ni", "4a", 0, 0, 0], ["Ni", "8e", 0.25, 0.25, 0], ["Ni", "8f", 0.25, 0.25, 0.25], ["Si", "16m", 0, 0.1568, 0.1289]], "relaxed_in": "r²SCAN", "starting_structure": "a calculated one from the Alexandria database"}, "values": {"band_gap_eV": 0.0}, "ground_state": {"method": "r²SCAN", "program": "dft", "energy_above_hull_meV_per_atom": 85, "band_gap_eV": 0.0, "magnetic_order": "none"}, "run_times": {"this_property": ["HSE06 single point with band energies (11 atoms, 5×5×5 k-mesh, bands at 11 k-points): 31 s on 16 vCPUs (AMD EPYC)."]}}